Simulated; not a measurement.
{"formula": "BaPt4As6", "space_group": "C2/c", "property": "surface energy and band edges", "of": {"face": "(1 1 0)", "terminations": ["As, with 2 As at 0.08 Å beneath it as cut", "BaAs2, with 4 Pt at 0.69 Å beneath it as cut"]}, "method": {"name": "r²SCAN on a slab", "program": "dft"}, "notes": ["The slab's two sides differ, so its energy and stress are their means, and any pair of numbers is in the order of the terminations.", "The slab is bare and stoichiometric. A learned potential (PET-OMat) chose its cut.", "The values leave out spin–orbit coupling."], "caution": "Some of these results are doubtful; see the notes after them.", "structure": {"cell": {"a": 8.756, "b": 8.383, "c": 12.067, "beta": 90.7}, "sites": [["Ba", "4e", 0, 0.1029, 0.25], ["Pt", "4a", 0, 0, 0], ["Pt", "4b", 0, 0.5, 0], ["Pt", "8f", 0.2144, 0.2071, 0.7503], ["As", "8f", 0.1143, 0.4787, 0.6916], ["As", "8f", 0.1319, 0.2461, 0.9458], ["As", "8f", 0.2496, 0.3722, 0.4447]], "relaxed_in": "r²SCAN", "starting_structure": "a calculated one from the Materials Project", "slab": {"atoms": 66, "thickness_A": 18.2, "surface_cell": {"a": 6.06, "b": 12.07, "gamma": 90.5}}}, "values": {"mean_surface_energy_J_per_m2": null, "ionisation_energy_eV": null, "electron_affinity_eV": null}, "ground_state": {"method": "r²SCAN", "program": "dft", "energy_above_hull_meV_per_atom": 0, "magnetic_order": "none"}, "notes_on_the_results": {"notes": ["As cut, the slab has an electric field inside, from a polar cut or from charge that passes between its sides, and it wasn't relaxed. Another termination of this face needn't have one. Such a field tilts a slab's levels, and makes its energy depend on its thickness. So its figures are unreliable, and none is given as a value.", "The cut breaks 8.2 Pt–As (2.46 to 2.54 Å) and 2.7 Ba–As (3.51 Å) bonds per nm², besides 2.7 Ba–Pt (2.97 to 3.21 Å) contacts, for the two new faces together.", "The remaining notes are on the crystal's structure and ground state.", "In r²SCAN, a gap as narrow as this crystal's is often half the real one, or less."], "on_the_method": {"known_error": "None applies, since it gives no value."}}, "run_times": {"this_property": ["The learned potential PET-OMat, first guess at the structure, which DFT may not use (22 atoms): 7 s on 4 vCPUs (AMD EPYC).", "The learned potential PET-OMat, screening and relaxations of candidate slabs, 3 runs (at most 128 atoms): from 65 s (1 face) to 5.7 min (13 faces) on 16 vCPUs (Intel Xeon), summing to 8.8 min.", "r²SCAN single point, 22 runs: from 7 s (22 atoms, 75 k-points) to 13 min (88 atoms, 25 k-points, cell with vacuum) on 16 vCPUs, summing to 76 min.", "r²SCAN single point, 2 runs (132 atoms, 25 k-points, cell with vacuum): 5.5 to 8.1 min each on 32 vCPUs.", "r²SCAN single point (44 atoms, 4 k-points, cell with vacuum): 72 s on 4 vCPUs (Intel Xeon).", "r²SCAN relaxation in a fixed cell, 8 runs (cell with vacuum): from 57 s (44 atoms, 9 k-points, 7 steps) to 20 min (132 atoms, 9 k-points, 6 steps) on 16 vCPUs, summing to 51 min.", "r²SCAN single point with band energies (132 atoms, 25 k-points, bands at 14 k-points, cell with vacuum): 22 min on 32 vCPUs (Intel Xeon).", "r²SCAN single point with band energies (88 atoms, 16 k-points, bands at 16 k-points, cell with vacuum): 6.4 min on 16 vCPUs (Intel Xeon).", "r²SCAN single point with band energies, 2 runs (22 atoms, 48 k-points, bands at 1 k-point): 14 to 15 s each on 4 vCPUs (AMD EPYC).", "HSE06 single point with band energies (22 atoms, 48 k-points, bands at 5 k-points): 3.3 min on 32 vCPUs (AMD EPYC).", "HSE06 single point (44 atoms, 4 k-points, cell with vacuum): 3.9 min on 16 vCPUs (Intel Xeon).", "Together these used 60 vCPU-hours.", "These runs were for 6 cuts of its faces together."]}}